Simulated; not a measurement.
{"formula": "SrSiTeO6", "space_group": "P312", "property": "Seebeck coefficient against doping and temperature", "of": {"carriers": "holes"}, "method": {"name": "Boltzmann equation at a constant relaxation time, on HSE06's bands with spin–orbit coupling, as our own script fitted them to its levels and r²SCAN's", "program": "The DFT code and BoltzTraP2 26.3.1", "known_error": "In our only tests with gaps over 1 eV in r²SCAN, on three oxides and TiCoSb, whose gaps reach 2.2 eV, it fell short of all 14 measured coefficients, typically by a third."}, "notes": ["BoltzTraP2 interpolated the bands from 95 k-points that symmetry leaves distinct, and misses further points near the edges by about 2 meV.", "Each mass is that of one parabolic band with as many holes and the same conductivity or Seebeck coefficient.", "The values without an axis are for grains of all orientations side by side.", "While one sign of carrier conducts, the coefficient depends on how the relaxation time changes with energy, and not on its length. The second set of values has scattering in proportion to the density of states, which in doped crystals missed measurements by more, nearly always falling short, and sometimes had the wrong sign.", "Doping only moves the Fermi level in the static crystal's bands, which is crude at 10²¹ per cm³. Phonon drag and polarons are left out, and whether the crystal can be so doped or so heated isn't calculated.", "The remaining notes are on the crystal's structure and ground state.", "The gap in r²SCAN is typically 20 to 30% too narrow, by our tests."], "caution": "Some of these results are doubtful; see the notes after them.", "structure": {"cell": {"a": 4.952, "c": 5.44}, "sites": [["Sr", "1a", 0, 0, 0], ["Si", "1d", "1/3", "2/3", 0.5], ["Te", "1f", "2/3", "1/3", 0.5], ["O", "6l", 0.0187, 0.3912, 0.6915]], "relaxed_in": "r²SCAN", "starting_structure": "a calculated one, made by putting other elements into a structure from the Materials Project or the Crystallography Open Database and relaxing it with the learned potential PET-OMat"}, "values": {"net_doping_per_cm3": [1e+18, 1e+19, 1e+20, 1e+21], "seebeck_coefficient_microvolt_per_K": {"300 K": [839, 641, 443, 245], "600 K": [889, 691, 492, 294], "900 K": [912, 714, 516, 316]}, "seebeck_coefficient_with_scattering_by_density_of_states_microvolt_per_K": {"300 K": [804, 605, 408, 216], "600 K": [878, 680, 482, 284], "900 K": [918, 720, 522, 324]}, "seebeck_coefficient_by_axis_microvolt_per_K": {"a": {"300 K": [844, 646, 448, 251], "600 K": [896, 697, 499, 300], "900 K": [917, 719, 520, 321]}, "c": {"300 K": [830, 631, 433, 234], "600 K": [875, 676, 478, 279], "900 K": [900, 702, 503, 304]}}, "conductivity_over_relaxation_time_1e18_per_ohm_m_s": {"300 K": [0.0038, 0.038, 0.37, 3.6], "600 K": [0.0026, 0.026, 0.26, 2.5], "900 K": [0.002, 0.02, 0.2, 2.0]}, "conductivity_over_relaxation_time_by_axis_1e18_per_ohm_m_s": {"a": {"300 K": [0.0037, 0.037, 0.37, 3.6], "600 K": [0.0027, 0.027, 0.27, 2.6], "900 K": [0.0022, 0.022, 0.21, 2.1]}, "c": {"300 K": [0.0038, 0.038, 0.38, 3.6], "600 K": [0.0024, 0.024, 0.24, 2.3], "900 K": [0.0017, 0.017, 0.17, 1.7]}}, "fermi_level_below_the_valence_band_top_eV": {"300 K": [-0.2, -0.14, -0.08, -0.02], "600 K": [-0.45, -0.33, -0.21, -0.09], "900 K": [-0.71, -0.53, -0.35, -0.17]}, "conductivity_mass_in_electron_masses": {"300 K": [7.5, 7.5, 7.5, 7.9], "600 K": [11, 11, 11, 11], "900 K": [14, 14, 14, 14]}, "seebeck_mass_in_electron_masses": {"300 K": [15, 15, 15, 14], "600 K": [11, 11, 11, 10], "900 K": [8.5, 8.5, 8.5, 8.3]}, "highest_power_factor_over_relaxation_time_1e10_W_per_m_K2_s": {"300 K": 22, "600 K": 22, "900 K": 20}, "doping_at_that_power_factor_per_cm3": {"300 K": 1e+21, "600 K": 1e+21, "900 K": 1e+21}, "seebeck_coefficient_at_that_power_factor_microvolt_per_K": {"300 K": 245, "600 K": 294, "900 K": 316}, "gap_of_these_bands_eV": 5.41}, "ground_state": {"method": "r²SCAN", "program": "dft", "energy_above_hull_meV_per_atom": 9, "magnetic_order": "none"}, "notes_on_the_results": {"notes": ["The holes are so heavy that they may hop rather than move in bands, which the calculation assumes.", "The bands are r²SCAN's, corrected by a fit to HSE06's own levels at 49 k-points. Near the edges the fit misses a point that is left out of it by about 5 meV, on average.", "The bands have a gap of 5.41 eV, against a gap of 4.28 eV in r²SCAN with spin–orbit coupling.", "Within 0.3 eV of their top, the valence bands have maxima at a point near k = (0.45, −0.23, 0.21) (one valley, in one spin–orbit branch), at a point near k = (0.25, 0, 0) (one valley, in one spin–orbit branch, 0.01 eV lower), at a point near k = (0.19, 0.19, 0.06) (6 valleys, 0.07 eV lower), at a point near k = (0.26, 0.26, 0.43) (2 valleys, in one spin–orbit branch, 0.14 eV lower) and further off at other points. Here k is in the reciprocal axes of the conventional cell. Valleys with a barrier of under 15 meV between them count as one. Where the coupling parts the spins, a valley that is named for a point may lie beside it.", "The highest power factor is sought among the dopings of 10¹⁷ to 10²¹ per cm³ that give the coefficient the carriers' own sign, and leave the Fermi level within 0.5 eV of the gap. At 300, 600 and 900 K it is still rising at one of those limits."]}, "run_times": {"this_property": ["r²SCAN+SOC single point with band energies, 3 runs (9 atoms, 81 k-points): from 4 s (bands at 23 k-points) to 16 s (bands at 55 k-points) on 16 vCPUs, summing to 26 s.", "r²SCAN+SOC single point with band energies, 2 runs (9 atoms, 81 k-points): 22 s (bands at 6 k-points) and 24 s (bands at 13 k-points) on 4 vCPUs (Intel Xeon).", "Gaussian-process model of a hybrid's correction to the bands, 3 runs: 1 to 2 s each on 4 vCPUs (AMD EPYC), summing to 5 s.", "HSE06+SOC single point with band energies, 2 runs (9 atoms, 4×4×4 k-mesh, light settings): 2.1 min (bands at 20 k-points) and 2.6 min (bands at 16 k-points) on 16 vCPUs (Intel Xeon).", "BoltzTraP2, band interpolation and Boltzmann transport (9 atoms, 18 bands, 95 irreducible k-points): 14 s on 4 vCPUs (AMD EPYC).", "BoltzTraP2, band interpolation and search for valleys (9 atoms, 18 bands, 95 irreducible k-points): 4 s on 4 vCPUs (AMD EPYC).", "Together these used 86 vCPU-minutes."]}}